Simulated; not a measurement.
{"formula": "C12H22Se2Si2", "space_group": "P-1", "property": "orbital make-up of the electronic states", "method": {"name": "r²SCAN+rVV10, with Löwdin's projections of the states", "program": "our DFT code", "known_error": "In our tests on 61 crystals, our DFT code and VASP agreed within 0.05 eV on a centre and 1 point on a share nine times in ten, but another choice of orbitals often changes a share by 10 to 60% of itself, and typically moves a centre by 0.1 eV, or by 0.3 for an early metal's d and 0.7 for a metal's p."}, "notes": ["Our DFT code projects the states on free atoms' orbitals, made orthogonal by Löwdin's method, and our own script averages over energy, so counts and shares are approximate.", "A shell's centre is the mean energy of the middle 80% of its filled states, over all its element's atoms, and its marks are the means around their 10% and 90% points. Its count includes its share of the bonds, so a formally empty shell has one too.", "Energies are from the valence-band top, and states are counted down to −12 eV, or −17 for Si 3p, C 2p and Se 4p. A shell may have gaps between its marks, so its centre is a mean and needn't be a level. Weight in a distant band can pull a mark far out, and the centre too.", "The shares of the highest filled and the lowest empty state are means over any states that are degenerate with them. Those within 0.3 eV can differ, since a flatter band nearby can outweigh that state.", "The rest of the states lies in shells that aren't named, such as most elements' outer s, or in no orbital, as between the atoms.", "These states are calculated without spin–orbit coupling, which would split Se 4p.", "The remaining notes are on the crystal's structure and ground state.", "In a crystal of molecules, the gap in r²SCAN+rVV10 was typically 35 to 45% narrower than by G₀W₀ in our tests."], "values": {"filled_shells": {"Si 3p": {"electrons_per_atom": 2.0, "centre_eV": null, "lower_mark_eV": null, "upper_mark_eV": -1.7}, "C 2p": {"electrons_per_atom": 3.4, "centre_eV": null, "lower_mark_eV": null, "upper_mark_eV": -1.7}, "H 1s": {"electrons_per_atom": 0.6, "centre_eV": -4.7, "lower_mark_eV": -6.9, "upper_mark_eV": -2.9}, "Se 4p": {"electrons_per_atom": 4.3, "centre_eV": -1.65, "lower_mark_eV": -5.5, "upper_mark_eV": -0.1}}, "shares_within_0.3_eV_of_the_valence_band_top_percent": {"Se 4p": 87, "C 2p": 9, "H 1s": 1, "the rest": 3}, "shares_within_0.3_eV_of_the_conduction_band_bottom_percent": {"C 2p": 84, "Si 3p": 3, "H 1s": 2, "Se 4p": 1, "the rest": 10}, "shares_of_the_highest_filled_state_percent": {"Se 4p": 86, "C 2p": 11, "H 1s": 1, "the rest": 2}, "shares_of_the_lowest_empty_state_percent": {"C 2p": 83, "Si 3p": 4, "H 1s": 2, "Se 4p": 1, "the rest": 10}}, "structure": {"cell": {"a": 5.998, "b": 7.051, "c": 10.027, "alpha": 71.2, "beta": 89.48, "gamma": 87.28}, "sites": [["Si", "2i", 0.1323, 0.1717, 0.2158], ["C", "2i", 0.0965, 0.491, 0.3746], ["C", "2i", 0.1218, 0.4316, 0.6254], ["C", "2i", 0.1782, 0.8292, 0.7842], ["C", "2i", 0.2173, 0.4221, 0.5006], ["C", "2i", 0.2468, 0.125, 0.0554], ["C", "2i", 0.2521, -0.0077, 0.3821], ["H", "2i", 0.2312, 0.98, 0.7731], ["H", "2i", 0.1626, 0.2273, 0.9617], ["H", "2i", 0.2186, 0.3798, 0.7223], ["H", "2i", 0.2453, 0.7264, 0.8835], ["H", "2i", 0.2517, 0.7836, 0.6986], ["H", "2i", 0.2019, 0.0383, 0.4725], ["H", "2i", 0.1925, 0.8421, 0.3993], ["H", "2i", 0.2155, -0.0288, 0.0602], ["H", "2i", 0.3871, 0.3618, 0.5011], ["H", "2i", 0.4262, 0.1441, 0.0448], ["H", "2i", 0.4341, -0.0152, 0.3787], ["Se", "2i", 0.2368, 0.4901, 0.2009]], "relaxed_in": "r²SCAN+rVV10", "starting_structure": "a measured one from the Crystallography Open Database"}, "ground_state": {"method": "r²SCAN+rVV10", "program": "our DFT code", "energy_above_hull_meV_per_atom": 96, "magnetic_order": "none"}, "notes_on_the_results": {"notes": ["Part of Si 3p lies far down, among the s bands, which pull its lower mark down to −12.3 eV, and can pull its centre too, which comes out at −4.84 eV, so neither is given as a value.", "Part of C 2p lies far down, among the s bands, which pull its lower mark down to −8.8 eV, and can pull its centre too, which comes out at −4.44 eV, so neither is given as a value.", "The remaining notes are on the crystal's structure and ground state.", "Its volume ends 6% smaller than in the measured structure from which it began. The calculation leaves out thermal and zero-point expansion."]}, "run_times": {"this_property": ["Our DFT code, r²SCAN+rVV10 single point with density of states (38 atoms, 60 k-points, 540-point k-mesh for the density of states): 62 s on 16 vCPUs (AMD EPYC)."]}}